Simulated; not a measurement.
{"title": "A matched pair for the selective deposition of Mo: MoOCl₄, with no inhibitor, on Mo(110) and on SiOCH", "precursor": "MoOCl₄ [tetrachlorooxomolybdenum]", "co-reactant": "H₂ [hydrogen]", "series": ["Selective deposition: each precursor, with no inhibitor, on two surfaces. The first is bare Mo(110), and the second is methylated amorphous SiO₂ (a model of SiOCH), with 2.8 Si–CH₃ and 1.4 OH per nm²", "Selective deposition: MoOCl₄ [tetrachlorooxomolybdenum], with no inhibitor, on two surfaces. The first is bare Mo(110), and the second is each member in turn"], "method": "Plane-wave PAW DFT, on periodic slabs. Learned potentials quenched any glass and proposed the poses and paths, and r²SCAN+rVV10 refined the lowest, so it gives the structures, bond lengths and charges. The other functionals' energies are single points on those structures, with hybrids only where the slab has a gap. A lower pose or path may exist, and only a few sorts of first reaction were searched.", "known_errors": "Such calculations failed our test of whether they predict a measured selectivity. A kinetic rule, which we fixed beforehand, turned their energies into a call of growth on one surface, on the other, or with no selectivity. It was right for 22 of 50 published cases (44%), where always saying “no selectivity” is right for 25. Of the 25 selective cases it got 6 and had 3 backwards, and it called 9 of the other 25 selective. Where all the functionals agreed it was right for 19 of 38. On 24 further cases it got 11, as does that same guess. This tests the slabs, the energies and that rule together, and says nothing of any one energy's accuracy. The simpler comparisons of rates that are given here weren't tested themselves, and neither they nor the methods' agreement should be read as a forecast of whether or where a film grows. Each surface is one small, ideal patch, which is taken to stay as it is. A rate is that of the most reactive site that was found, however scarce, so a face with few such sites can seem as reactive as one with many. Steps, grain boundaries, dirt, later reactions, the precursor's decomposition in the gas and the growth of nuclei are left out, so a ratio of first steps' rates isn't a film's selectivity. This method's transition states missed our check against measurements: r²SCAN+rVV10 put 18 of 19, mostly of small molecules on silicon and metals, lower against the gas than experiments do, and was off by 0.38 eV on average (76% of their mean size, or 3.7 decades in a rate at 250 °C), and rev-vdW-DF2 by 0.30 eV (59%). A second check judged r²SCAN+rVV10's mean errors by pass marks that we fixed beforehand. Its measurements are mostly of small molecules, and its desorptions mostly of weakly bound ones, near 200 K. The 55 free-energy barriers to desorption from metals were 22% off, mostly too high, which passes, but is no better than guessing one value for all (rev-vdW-DF2 was 30% off, mostly too low, and misses). Without Au and Ag r²SCAN+rVV10's error is 32%, which would miss. The 31 on bare oxides and graphite were 18% off, which passes (rev-vdW-DF2 was 29% off, and misses). The 20 prefactors of desorption were 1.5 decades off, mostly too high, which only just passes, but is no better than guessing one value for all. The 16 free-energy barriers to a first reaction on metals were 26% off, mostly too low, which misses (rev-vdW-DF2 was 26% off, mostly too low, and misses). The 14 free-energy barriers to a layer's decomposition on metals were 51% off, mostly too high, which misses, and is no better than guessing one value for all (rev-vdW-DF2 was 50% off, and misses). The worst was four times too high, in a perfect layer that left its fragments no free site, and 3 more layers gave no value. The 10 chances that a precursor reacts at a collision were 4.2 decades off, too high in 8, which misses, and is no better than guessing one value for all (rev-vdW-DF2 was 4.0 decades off, too high in 8, and misses). About half of those references are our estimates from the dose that saturates a face, whereas the calculation is for its best site. The 12 chances that H₂ or CH₄ reacts at a collision with a metal were 1.6 decades off, too high in 12, which passes (rev-vdW-DF2 was 1.0 decades off, too high in 10, and passes). The 43 full layers' densities were 27% off, which misses. On metals the outcome was right for 42 of 43 molecules that react on heating, and 18 of 27 that leave whole, which misses. Another 5 of its slowest cases hadn't ended. No rate was checked for a precursor of Mo, Ru or Hf, on a native oxide, or for any precursor on a layer. The SiOCH slab may not be in its lowest form. ", "definitions": "Energies are electronic ones, in eV, with no zero-point term. A binding energy, a top and a reaction energy count from the surface and the molecule apart, and are negative where they lie lower. A reaction's top is its highest saddle, or what stands in for one, and its products may lie higher still. Its barrier is that top above the whole molecule's bound state, as it's given. No barrier was searched between that state and the gas or a path's start, so the desorption barrier is taken as the binding's size. A reaction's values are those of the site where its path was followed, and its product may lie lower at another. A table of the fastest reaction's rates takes each method's own fastest at each temperature. A star marks what is bound to the surface, and ·H a molecule or ligand that has taken up a hydrogen.", "rates": {"about": "Rates are by transition-state theory, from each named method's energies on r²SCAN+rVV10's structures, with a value for each temperature. The spread is the range of the methods' logarithms. rev-vdW-DF2 and optB88-vdW are close kin, so their agreement shows little. Gases are ideal, with their translation, rigid rotation, symmetry number and spin. Calculated vibrations are r²SCAN+rVV10's harmonic ones, of the whole molecule and of the surface's light atoms that it engages. A small imaginary one counts as real, and any under 50 cm⁻¹ is raised to that. Estimated vibrations come from a rule of ours, which turns a gas's rigid motions into soft vibrations and is fitted to calculated ones, so their prefactors are only typical ones. On 919 calculated states, most of them outside that fit, it misses the free energy's thermal part by 12% on average (about 13-fold in a rate at 280 °C), and by far more with bulky ligands, so it's shifted to match a like calculated state where there is one. Where H₂ meets a precursor's fragment, the estimate for a top or an added product is instead the median of the like calculated ones, which misses those by 7% on average. Every site is taken to cover 0.2 nm², to match the calculated one, to ignore its neighbours and to trap each molecule that strikes it while it's empty. Desorption follows from that by detailed balance. “At once” marks a constant over kT/h, about 10¹³ s⁻¹, where this theory fails and no spread is given. A reaction's rate is how fast an unreacted site is converted for good, if that were its only reaction. A product can fall back until its by-product leaves, or until a further step uses it up, which is assumed to take a second. Only the time that a site spends unreacted is counted, so a rate can exceed that step's. An H atom that splits off an arriving molecule on a metal is assumed not to return. The rate includes the wait for a molecule, so it can't exceed the collisions, and methods that all reach that limit may still differ on the barrier. Tunnelling, other conformers and a weakly bound molecule's free gliding are left out, so the spread isn't the whole error. These are single steps on an ideal face, and not rates of growth.", "celsius": [250, 400, 550], "pressures_Pa": {"precursor": 10, "co-reactant": 100}}, "surfaces": {"Mo(110)": {"is": "bare Mo(110)", "work_function_eV": {"r²SCAN+rVV10": 4.74}}, "SiOCH": {"is": "methylated amorphous SiO₂ (a model of SiOCH), with 2.8 Si–CH₃ and 1.4 OH per nm²", "note": "This is one patch of 1.5 nm² of one glass, whose sites differ from each other and from other patches'. It has strained small rings, and hollows about 5 Å deep. Its methyls are all on top, where a real low-k film also has them inside, and often pores.", "slab's_band_edges_from_the_vacuum_eV": {"r²SCAN+rVV10": {"highest_filled": -7.73, "lowest_empty": -1.43}, "HSE06-D3(BJ)": {"highest_filled": -8.57, "lowest_empty": -1.24}}}}, "precursor_on_the_clean_surfaces": {"Mo(110)": {"cell": "1.12 nm², 64 atoms before the gas, 3×3 k-points and 540 eV", "doubts": ["Some of these results are doubtful; see the notes after them."], "whole_molecule": "No adsorbed state in which it stays whole is given.", "fastest_reaction_by_r²SCAN+rVV10_at_400_C": {"equation": "MoOCl₄ → MoOCl₃* + Cl*", "doubts": ["Some of these results are doubtful; see the notes after them."], "sort": "scission of its Mo–Cl bond", "bader_charge_of_the_gas's_atoms_at_its_end_e": -2.13, "reaction_energy_eV": {"r²SCAN+rVV10": -7.1, "rev-vdW-DF2": -6.48, "optB88-vdW": -6.42, "spread": "0.68 eV (10%)"}, "vibrations": "calculated", "notes_on_the_results": {"doubts": ["No barrier was found on the path to its product, so its rate is an upper limit."]}}, "log10_rate_of_the_fastest_reaction_per_site_per_second": {"r²SCAN+rVV10": [4.2, 4.1, 4.1], "rev-vdW-DF2": [4.2, 4.1, 4.1], "optB88-vdW": [4.2, 4.1, 4.1], "spread": [0.0, 0.0, 0.0]}, "other_reactions": [{"equation": "MoOCl₄ → MoCl₄* + O*", "doubts": ["Some of these results are doubtful; see the notes after them."], "r²SCAN+rVV10": {"top_eV": -6.28, "reaction_energy_eV": -8.04}, "notes_on_the_results": {"doubts": ["Its saddle is DFT's version of a proposed path's top, and wasn't joined to the reactants and the product, so a higher one may lie on the way.", "Its reaction energy is that of a lower form of the product, to which no way was calculated."]}}], "notes_on_the_results": {"doubts": ["No bound state of the whole molecule was found.", "The search for poses also met a reacted state (MoOCl₄ → MoOCl* + Cl* + Cl* + Cl*) at about -8.4 eV in r²SCAN+rVV10, below the bound molecule and every product on the surface that is given. No path to it is given, so the molecule may be held more firmly than these values and rates suggest."]}}, "SiOCH": {"cell": "1.45 nm², 109 atoms before the gas, 1×1 k-points and 540 eV", "whole_molecule": {"held_by": "1 bond between its Mo and the face's O and 1 hydrogen bond between its Cl and the face's H", "shortest_distances_Å": {"its Mo to the face's O": 2.5, "its Cl to the face's H": 2.5}, "bader_charge_of_the_bound_molecule_e": -0.02, "binding_energy_eV": {"r²SCAN+rVV10": -0.8, "rev-vdW-DF2": -0.66, "optB88-vdW": -0.87, "HSE06-D3(BJ)": -0.9, "ωB97M-V": -0.86, "spread": "0.24 eV (30%)"}, "vibrations": "calculated", "desorption": {"log10_prefactor_per_second_at_400_C": 17.2, "log10_rate_constant_per_second": {"r²SCAN+rVV10": [10.8, 12.3, 13.1], "rev-vdW-DF2": [12.2, "at once", "at once"], "optB88-vdW": [10.2, 11.8, 12.7], "HSE06-D3(BJ)": [9.9, 11.5, 12.5], "ωB97M-V": [10.3, 11.8, 12.8], "spread": [2.3, null, null]}}}, "fastest_reaction_by_r²SCAN+rVV10_at_400_C": {"equation": "O–H* + MoOCl₄ → O–MoOCl₃* + HCl", "sort": "exchange of its Cl with the face's O–H", "lengths_at_its_top_Å": {"O–H, parting": 1.25, "H–Cl, forming": 1.52, "Mo–O, forming": 2.04}, "barrier_eV": {"r²SCAN+rVV10": 0.69, "rev-vdW-DF2": 0.66, "optB88-vdW": 0.68, "HSE06-D3(BJ)": 0.73, "ωB97M-V": 0.83, "spread": "0.17 eV (25%)"}, "top_eV": {"r²SCAN+rVV10": -0.11, "rev-vdW-DF2": 0.0, "optB88-vdW": -0.18, "HSE06-D3(BJ)": -0.16, "ωB97M-V": -0.03, "spread": "0.18 eV (164%)"}, "reaction_energy_with_the_by_product_in_the_gas_eV": {"r²SCAN+rVV10": -0.24, "rev-vdW-DF2": -0.21, "optB88-vdW": -0.36, "HSE06-D3(BJ)": -0.42, "ωB97M-V": -0.36, "spread": "0.21 eV (88%)"}, "desorption_barrier_of_the_by_product_eV": {"r²SCAN+rVV10": 0.25, "rev-vdW-DF2": 0.17, "optB88-vdW": 0.22, "HSE06-D3(BJ)": 0.18, "ωB97M-V": 0.25, "spread": "0.08 eV (32%)"}, "vibrations": "calculated", "log10_prefactor_per_second_at_400_C": 12.6}, "log10_rate_of_the_fastest_reaction_per_site_per_second": {"r²SCAN+rVV10": [0.6, 0.3, 0.2], "rev-vdW-DF2": [-0.4, -0.5, -0.5], "optB88-vdW": [1.3, 0.9, 0.6], "HSE06-D3(BJ)": [1.2, 0.7, 0.5], "ωB97M-V": [-0.2, -0.3, -0.4], "spread": [1.7, 1.4, 1.1]}, "other_reactions": [{"equation": "O–H* + MoOCl₄ → O–MoCl₄(OH)*", "r²SCAN+rVV10": {"top_eV": 0.61, "reaction_energy_eV": 0.0}, "notes_on_the_results": {"doubts": ["At 400 °C its product mostly falls back."]}}]}}, "co_reactant_on_the_clean_surface": {"Mo(110)": {"cell": "1.12 nm², 64 atoms before the gas, 3×3 k-points and 510 eV", "whole_molecule": {"held_by": "2 bonds between its H and the face's Mo", "shortest_distances_Å": {"its H to the face's Mo": 1.88}, "its_most_stretched_bond": "H–H, by 17%", "bader_charge_of_the_bound_molecule_e": -0.17, "binding_energy_eV": {"r²SCAN+rVV10": -0.5, "rev-vdW-DF2": -0.4, "optB88-vdW": -0.35, "spread": "0.15 eV (30%)"}, "vibrations": "calculated", "desorption": {"log10_prefactor_per_second_at_400_C": 14.4, "log10_rate_constant_per_second": {"r²SCAN+rVV10": [10.2, 11.2, 11.7], "rev-vdW-DF2": [11.1, 11.9, 12.3], "optB88-vdW": [11.6, 12.3, 12.6], "spread": [1.4, 1.1, 0.9]}}}, "fastest_reaction_by_r²SCAN+rVV10_at_400_C": {"equation": "H₂ → H* + H*", "doubts": ["Some of these results are doubtful; see the notes after them."], "sort": "scission of its H–H bond", "lengths_at_its_top_Å": {"H–H, parting": 1.06}, "bader_charge_of_the_gas's_atoms_at_its_end_e": -0.98, "barrier_eV": {"r²SCAN+rVV10": 0.05, "rev-vdW-DF2": 0.07, "optB88-vdW": 0.08, "spread": "0.03 eV"}, "top_eV": {"r²SCAN+rVV10": -0.45, "rev-vdW-DF2": -0.34, "optB88-vdW": -0.27, "spread": "0.18 eV (40%)"}, "reaction_energy_eV": {"r²SCAN+rVV10": -1.62, "rev-vdW-DF2": -1.41, "optB88-vdW": -1.33, "spread": "0.29 eV (18%)"}, "vibrations": "calculated", "log10_prefactor_per_second_at_400_C": 13.0, "notes_on_the_results": {"doubts": ["By r²SCAN+rVV10 at 400 °C its H could return within a second, so its rate holds only if that H is carried off."]}}, "log10_rate_of_the_fastest_reaction_per_site_per_second": {"r²SCAN+rVV10": [6.2, 6.2, 6.1], "rev-vdW-DF2": [6.2, 6.1, 6.0], "optB88-vdW": [6.2, 6.0, 5.9], "spread": [0.0, 0.2, 0.2]}}}, "co_reactant_on_what_the_precursor_leaves_at_250_C": {"SiOCH": {"the_fragment": "It's the product of O–H* + MoOCl₄ → O–MoOCl₃* + HCl. The fragment is taken as given. By r²SCAN+rVV10 at 250 °C and 10 Pa it forms at 10^0.6 s⁻¹ for each site. An atom that is called the face's may be the fragment's.", "cell": "1.45 nm², 113 atoms before the gas, 1×1 k-points and 540 eV", "whole_molecule": {"held_by": "no bond or hydrogen bond, going by distances", "shortest_distances_Å": {"its H to the face's O": 2.84}, "bader_charge_of_the_bound_molecule_e": 0.0, "binding_energy_eV": {"r²SCAN+rVV10": -0.07, "rev-vdW-DF2": -0.08, "optB88-vdW": -0.11, "HSE06-D3(BJ)": -0.1, "ωB97M-V": -0.09, "spread": "0.04 eV"}, "vibrations": "calculated", "desorption": {"log10_prefactor_per_second_at_400_C": 12.2, "log10_rate_constant_per_second": {"r²SCAN+rVV10": [12.6, 12.5, 12.5], "rev-vdW-DF2": [12.5, 12.4, 12.4], "optB88-vdW": [12.2, 12.2, 12.2], "HSE06-D3(BJ)": [12.3, 12.3, 12.3], "ωB97M-V": [12.4, 12.4, 12.4], "spread": [0.4, 0.3, 0.3]}}}, "fastest_reaction_by_r²SCAN+rVV10_at_400_C": {"equation": "MoOCl₃* + H₂ → MoHOCl₂* + HCl", "sort": "transfer of its hydrogen to the fragment's Cl", "lengths_at_its_top_Å": {"H–H, parting": 0.92, "H–Cl, forming": 1.7, "Mo–H, forming": 1.9}, "barrier_eV": {"r²SCAN+rVV10": 1.18, "rev-vdW-DF2": 1.2, "optB88-vdW": 1.29, "HSE06-D3(BJ)": 1.2, "ωB97M-V": 1.29, "spread": "0.11 eV (9%)"}, "top_eV": {"r²SCAN+rVV10": 1.11, "rev-vdW-DF2": 1.12, "optB88-vdW": 1.17, "HSE06-D3(BJ)": 1.1, "ωB97M-V": 1.21, "spread": "0.11 eV (10%)"}, "reaction_energy_with_the_by_product_in_the_gas_eV": {"r²SCAN+rVV10": 0.85, "rev-vdW-DF2": 0.83, "optB88-vdW": 0.93, "HSE06-D3(BJ)": 0.64, "ωB97M-V": 0.53, "spread": "0.40 eV (47%)"}, "desorption_barrier_of_the_by_product_eV": {"r²SCAN+rVV10": 0.23, "rev-vdW-DF2": 0.18, "optB88-vdW": 0.25, "HSE06-D3(BJ)": 0.23, "ωB97M-V": 0.23, "spread": "0.07 eV (30%)"}, "vibrations": "calculated", "log10_prefactor_per_second_at_400_C": 9.7}, "log10_rate_of_the_fastest_reaction_per_site_per_second": {"r²SCAN+rVV10": [-7.7, -5.2, -3.6], "rev-vdW-DF2": [-7.7, -5.2, -3.6], "optB88-vdW": [-8.3, -5.7, -4.0], "HSE06-D3(BJ)": [-7.6, -5.1, -3.5], "ωB97M-V": [-8.6, -5.9, -4.2], "spread": [1.0, 0.8, 0.7]}, "other_reactions": [{"equation": "MoOCl₃* + H₂ → MoHCl₃(OH)*", "doubts": ["Some of these results are doubtful; see the notes after them."], "r²SCAN+rVV10": {"top_eV": 1.95, "reaction_energy_eV": 0.68}, "notes_on_the_results": {"doubts": ["At 400 °C its product mostly falls back.", "Its reaction energy is that of a lower form of the product, to which no way was calculated."]}}]}}, "comparison": {"about": "These are calculated steps on ideal slabs, and no forecast of whether or where a film grows, even where the methods agree. A rule that we built on such steps called 22 of 50 published cases of selective deposition rightly (44%), where always saying “no selectivity” gets 25. What follows comes from the same states as the rates above. The precursor's uptake is how often an empty site gains it for at least a second. Where the bound molecule stays that long, every collision is assumed to count, less any that a calculated saddle before that state turns back. Otherwise it's the collisions times the chance of its likeliest reaction that leaves its central atom there. It has a range where a product can fall back or carry that atom off, or where the whole molecule, if it ignored its neighbours, would fill most sites but leaves within a second, as the further step that uses that state up takes a second or no time. Where r²SCAN+rVV10 has a by-product leave within that second, its calculated exit is the further step, and gives no range.", "log10_of_the_precursor's_uptake_on_Mo(110)_over_that_on_SiOCH": {"r²SCAN+rVV10": [3.5, 3.8, 3.9], "rev-vdW-DF2": [4.6, 4.6, 4.6], "optB88-vdW": [2.8, 3.2, 3.5], "spread": [1.8, 1.4, 1.1]}, "at_400_C": "By r²SCAN+rVV10, on Mo(110) the precursor is taken up by reacting (MoOCl₄ → MoOCl₃* + Cl*), at about 10^4 s⁻¹. On Mo(110) DFT didn't search for a barrier on the way to that path's start, so the rate may be too high. On SiOCH the precursor is taken up by reacting (O–H* + MoOCl₄ → O–MoOCl₃* + HCl), at about 10^0 s⁻¹. Its calculated uptake is at least tenfold faster on Mo(110) by all 3 methods. It's over 1 s⁻¹ on both by r²SCAN+rVV10 and optB88-vdW."}, "run_times": {"about": "Measured hours of all the calculations that this pair draws on, most of which other records share. A card is a GPU.", "programs": ["dft", "dft", "PET-MAD-S 1.6.0", "simple-dftd3 1.7"], "r²SCAN+rVV10": {"core_hours": 414.68, "card_hours": 0.03}, "rev-vdW-DF2": {"core_hours": 25.56}, "optB88-vdW": {"core_hours": 21.93}, "HSE06-D3(BJ)": {"core_hours": 15.89, "card_hours": 0.04}, "ωB97M-V": {"core_hours": 38.49, "card_hours": 0.09}, "searches, and other runs": {"core_hours": 97.83, "card_hours": 0.1}}}